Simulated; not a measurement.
{"formula": "Ba4SrTe5", "space_group": "I4/mmm", "property": "refractive index and optical absorption", "method": {"name": "r²SCAN+rVV10 by independent particles, moved to HSE06's gap, without excitons, local fields, phonons or spin–orbit coupling", "program": "dft", "known_error": "In our tests on 54 crystals with direct gaps over 1.2 eV, it missed the refractive index measured below the gap by 3% on average, while Abbe numbers were about a quarter too high, and absorption near the edge was often only half the measured."}, "notes": ["If p, d or f levels of Te form a band edge, spin–orbit coupling mixes them, which can brighten a weak or forbidden transition, though not one that parity forbids.", "The onsets share the error of HSE06's gap. In our tests on 150 semiconductors to which it gave 1 to 4 eV, HSE06 missed the measured gap by 0.3 eV on average, and was up to about 1 eV too narrow in ionic ones.", "Coordinates of k are in the reciprocal axes of the conventional cell.", "The remaining notes are on the crystal's structure and ground state.", "The gap in r²SCAN+rVV10 is typically 20 to 30% too narrow, by our tests.", "With spin–orbit coupling a gap in r²SCAN+rVV10 is usually too narrow, so it needn't be nearer the real one than the gap without."], "caution": "Some of these results are doubtful; see the notes after them.", "values": {"refractive_index_at_long_wavelengths": 2.33, "electronic_permittivity": 5.43, "refractive_index_at_589_nm": 2.54, "birefringence_at_long_wavelengths": 0.0, "birefringence_at_589_nm": 0.0, "abbe_number": null, "onset_of_direct_absorption_at_1_per_μm_eV": 2.68, "onset_above_band_gap_eV": 0.4, "onset_of_direct_absorption_at_10_per_μm_eV": 2.94, "direct_absorption_at_589_nm_per_μm": 0, "efficiency_of_an_ideal_solar_cell_0.5_μm_thick_by_direct_absorption_percent": 8.0}, "structure": {"cell": {"a": 4.92, "c": 34.728}, "sites": [["Ba", "4e", 0, 0, 0.199], ["Ba", "4e", 0, 0, 0.4013], ["Sr", "2a", 0, 0, 0], ["Te", "2b", 0, 0, 0.5], ["Te", "4e", 0, 0, 0.0973], ["Te", "4e", 0, 0, 0.3001]], "relaxed_in": "r²SCAN+rVV10", "starting_structure": "a calculated one from the Alexandria database"}, "ground_state": {"method": "r²SCAN+rVV10", "program": "dft", "energy_above_hull_meV_per_atom": 11, "magnetic_order": "none"}, "notes_on_the_results": {"notes": ["Every transition is moved up by 0.39 eV, which makes the least direct gap 2.33 eV, as in HSE06. The band gap in HSE06 is 2.29 eV, and without phonons nothing is absorbed between the two.", "The transition across r²SCAN+rVV10's least direct gap, at a point near k = (0, 0, 0.33), is weak: its Kane energy 2|p|²/m is 0.01 eV, as a mean over polarisations (0.02 across c and 0.00 along c). That is summed over the 2 transitions within about 0.03 eV of the lowest. The first transition at that point whose mean Kane energy is 1 eV or more lies 0.37 eV higher.", "Direct absorption that is under 1 per μm, but can still matter in a thick piece, begins at the least direct gap of 2.33 eV.", "The polarisations' onsets lie close together: their spread, from where one reaches 1 per μm to where all do, is 0.04 eV.", "Up to 9 eV, the mean ε₂, smoothed by 0.1 eV, has a peak of 8.4 at 5.7 eV.", "The index rises by 0.2462 from 656 to 486 nm, for an Abbe number of 6.2, which doesn't count, since the crystal absorbs at or near those wavelengths.", "Sunlight (AM1.5G) offers 9.2 mA/cm² above the band gap of 2.29 eV, of which a film 500 nm thick on a mirror, with no reflection at its front, absorbs 4.4. With only the radiative loss of a perfect absorber with that gap, a film's efficiency would be 8.0%.", "Spin–orbit coupling, which is left out, narrows the least direct gap by 0.30 eV, and may move the onsets by as much. The absorption at 589 nm could then be much stronger. A solar cell's efficiency could be far from this one.", "The remaining notes are on the crystal's structure and ground state.", "Another structure of this formula, one built by analogy with a form of Ba₄CaTe₅, in space group R-3m, lies 6 meV per atom below the crystal."]}, "run_times": {"this_property": ["HSE06 single point with band energies (10 atoms, 25 k-points, bands at 4 k-points): 16 s on 16 vCPUs (AMD EPYC).", "r²SCAN+rVV10 single point with independent-particle optics (10 atoms, 49 k-points, 160 bands, k·p interpolation between the k-points): 61 s on 4 vCPUs (AMD EPYC).", "r²SCAN+rVV10 single point with independent-particle optics (10 atoms, 49 k-points, 1 k-point for the optics, 48 empty bands): 32 s on 4 vCPUs (AMD EPYC).", "Together these used 10 vCPU-minutes."]}}